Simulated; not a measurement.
{"formula": "FrFeP", "space_group": "C2/m", "property": "one free layer's structure and bands, and the energy to peel it off the crystal", "method": {"name": "r²SCAN+rVV10", "program": "dft", "known_error": "Layers with moments or a Hubbard U are all but untested against measurement, and in our tests of r²SCAN+rVV10 on others its exfoliation energies lay within the wide scatter of measurements for three crystals and 35% under the one measurement for a fourth, and of gapless layers only graphene has been compared, whose work function it put 0.3 eV too low."}, "notes": ["The layer's values leave out spin–orbit coupling.", "The free layer keeps the order of spins that it has within the crystal, and no other was tried.", "r²SCAN can give a metal moments that the real one lacks, so the layer's may be false, and so may the bands that it has with them.", "The crystal's spins or orbitals distort it. The bulk structure given here averages that out, but the layer keeps it, and its strain and contacts are counted from the distorted crystal.", "The layer was relaxed with about 14 Å of vacuum between its images, keeping its symmetry, and wasn't tested for distortions or unstable vibrations. Its cell is converged to about 0.3% by its stress, with any steps made between relaxations in fixed cells.", "The space group and the ground state are the bulk crystal's, as are the sizes of the errors in the later notes, though their warnings about the method hold for the layer too.", "The remaining notes are on the crystal's structure and ground state.", "Nearly all the compounds of Fr from which the hull is built are copies of like elements' compounds, so a missing competing phase is likelier than usual.", "r²SCAN puts the magnetic metals Cr, Fe and Co too low in energy beside many of their compounds, so one that has been made can seem unstable, most of all where that element is among its competing phases.", "In square sheets of Fe in tetrahedra, r²SCAN gives moments that are too large, and often a gap. Real crystals with such sheets are mostly metals, with smaller moments or, as in FeSe and LiFeAs, no magnetic order.", "r²SCAN+rVV10 can give a metal moments that are too large, or that the real one lacks, and can choose the wrong order."], "caution": "Some of these results are doubtful; see the notes after them.", "structure": {"free_layer": {"layer_group_in_its_standard_setting": "pmma", "cell": {"a": 5.696, "b": 10.947, "gamma": 90.0}, "columns": ["element", "x", "y", "height_Å", "moment_within_its_sphere_μB"], "atoms": [["Fr", 0.75, 0.0, -3.386, 0.0], ["Fr", 0.75, 0.5, -3.386, 0.0], ["Fr", 0.25, 0.25, -3.383, 0.0], ["Fr", 0.25, 0.75, -3.383, 0.0], ["Fr", 0.75, 0.25, 3.383, 0.0], ["Fr", 0.75, 0.75, 3.383, 0.0], ["Fr", 0.25, 0.0, 3.386, 0.0], ["Fr", 0.25, 0.5, 3.386, 0.0], ["Fe", 0.0, 0.122, 0.0, 2.65], ["Fe", 0.0, 0.378, 0.0, -2.65], ["Fe", 0.0, 0.622, 0.0, -2.65], ["Fe", 0.0, 0.878, 0.0, 2.65], ["Fe", 0.5, 0.122, 0.0, -2.65], ["Fe", 0.5, 0.378, 0.0, 2.65], ["Fe", 0.5, 0.622, 0.0, 2.65], ["Fe", 0.5, 0.878, 0.0, -2.65], ["P", 0.25, 0.0, -1.244, 0.0], ["P", 0.25, 0.5, -1.244, 0.0], ["P", 0.75, 0.25, -1.219, 0.0], ["P", 0.75, 0.75, -1.219, 0.0], ["P", 0.25, 0.25, 1.219, 0.0], ["P", 0.25, 0.75, 1.219, 0.0], ["P", 0.75, 0.0, 1.244, 0.0], ["P", 0.75, 0.5, 1.244, 0.0]], "relaxed_in": "r²SCAN+rVV10"}, "bulk_crystal": {"cell": {"a": 5.473, "b": 5.696, "c": 12.587, "beta": 102.17}, "sites": [["Fr", "4i", 0.1141, 0, 0.7198], ["Fe", "4g", 0, 0.25, 0], ["P", "4i", 0.2984, 0, 0.0997]], "relaxed_in": "r²SCAN+rVV10", "starting_structure": "a guess, made by putting other elements into a known structure and scaling its cell"}}, "values": {"exfoliation_energy_meV_per_Å2": 16.6, "exfoliation_energy_meV_per_atom": 43, "layer_band_gap_eV": 0.0, "layer_states_at_fermi_level_per_eV_per_atom": 0.71, "layer_work_function_eV": 2.32, "layer_magnetic_order": "antiferromagnetic", "layer_thickness_between_outermost_nuclei_Å": 6.77, "layer_strain_when_freed_percent": 0.0, "layer_spacing_in_the_crystal_Å": 12.3, "shortest_contact_between_layers_Å": 5.41}, "ground_state": {"method": "r²SCAN+rVV10", "program": "dft", "energy_above_hull_meV_per_atom": 5, "magnetic_order": "antiferromagnetic"}, "notes_on_the_results": {"notes": ["The cell given is the layer's magnetic one, with 2 times the area of its chemical cell.", "The shortest contact between the crystal's layers is Fr–Fr, which may be partly a chemical bond, unlike those in the van der Waals crystals of our tests.", "The remaining notes are on the crystal's structure and ground state.", "The crystal's relaxation began in space group P-1 with 6 atoms in the primitive cell, and ended within 0.03 Å of the higher symmetry of space group C2/m.", "In its magnetic order, a distortion shifts atoms by up to 0.03 Å, which is averaged out in the structure that is given."]}, "run_times": {"this_property": ["r²SCAN+rVV10 single point, 10 runs (24 atoms, 300 k-points, spin-polarised): 3.4 to 8.3 min each on 32 vCPUs, summing to 59 min.", "r²SCAN+rVV10 single point, 2 runs (24 atoms, 50 k-points, spin-polarised, cell with vacuum): 3.9 to 4.0 min each on 16 vCPUs (Intel Xeon).", "r²SCAN+rVV10 relaxation in a fixed cell, 3 runs (24 atoms, 50 k-points, spin-polarised, cell with vacuum, 4 steps): 13 to 16 min each on 16 vCPUs (Intel Xeon), summing to 43 min.", "r²SCAN+rVV10 single point with band energies (24 atoms, 50 k-points, bands at 72 k-points, spin-polarised, cell with vacuum): 8.7 min on 16 vCPUs (Intel Xeon).", "Together these used 47 vCPU-hours."]}}